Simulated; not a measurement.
{"formula": "La2Ag4ZnGa3", "space_group": "P-4m2", "property": "orbital make-up of the electronic states", "method": {"name": "r²SCAN, with Löwdin's projections of the states", "program": "our DFT code", "known_error": "In our tests on 61 crystals, our DFT code and VASP agreed within 0.05 eV on a centre and 1 point on a share nine times in ten, but another choice of orbitals often changes a share by 10 to 60% of itself, and typically moves a centre by 0.1 eV, or by 0.3 for an early metal's d and 0.7 for a metal's p."}, "notes": ["Our DFT code projects the states on free atoms' orbitals, made orthogonal by Löwdin's method, and our own script averages over energy, so counts and shares are approximate.", "A shell's centre is the mean energy of the middle 80% of its filled states, over all its element's atoms, and its marks are the means around their 10% and 90% points. Its count includes its share of the bonds, so a formally empty shell has one too.", "In our tests against measurement (in arXiv:1505.05245 and arXiv:2007.11150), r²SCAN put the d states of Zn and Cd 1.6 to 3.2 eV too high.", "Energies are from the Fermi level, and states are counted down to −12 eV, or −17 for La 5d, Zn 3d, Ga 4s and Ga 4p. A shell may have gaps between its marks, so its centre is a mean and needn't be a level. Weight in a distant band can pull a mark far out, and the centre too.", "Densities of states are of both spins, and are converged to about 5%, except beside narrow peaks and in dips. Those at the Fermi level are averaged over about 0.1 eV, so beside a steep edge they take in its tail.", "The rest of the states lies in shells that aren't named, such as most elements' outer s, or in no orbital, as between the atoms. Most metals' empty p shells aren't projected on, so their neighbours' counts and shares take in part of that weight.", "The d shell of La is wide enough to take in part of the neighbours' states, so its weight in the filled states and at the Fermi level can be too high.", "The f shell of La is empty in the free atom, so its count is mixed in from other states, and its weight in the filled states and at the Fermi level depends much on the projection."], "structure": {"cell": {"a": 4.479, "c": 10.518}, "sites": [["La", "2g", 0, 0.5, 0.2505], ["Ag", "1a", 0, 0, 0], ["Ag", "1b", 0.5, 0.5, 0], ["Ag", "2g", 0, 0.5, 0.6263], ["Zn", "1c", 0.5, 0.5, 0.5], ["Ga", "1d", 0, 0, 0.5], ["Ga", "2g", 0, 0.5, 0.8668]], "relaxed_in": "r²SCAN", "starting_structure": "a calculated one from the Alexandria database"}, "values": {"filled_shells": {"La 5d": {"electrons_per_atom": 2.2, "centre_eV": -2.03, "lower_mark_eV": -6.4, "upper_mark_eV": -0.2}, "La 4f": {"electrons_per_atom": 0.1, "centre_eV": -1.53, "lower_mark_eV": -5.5, "upper_mark_eV": -0.2}, "Ag 4d": {"electrons_per_atom": 9.7, "centre_eV": -5.23, "lower_mark_eV": -6.2, "upper_mark_eV": -4.3}, "Zn 3d": {"electrons_per_atom": 10.0, "centre_eV": -7.4, "lower_mark_eV": -7.6, "upper_mark_eV": -6.7}, "Ga 4s": {"electrons_per_atom": 1.3, "centre_eV": -6.37, "lower_mark_eV": -8.1, "upper_mark_eV": -2.0}, "Ga 4p": {"electrons_per_atom": 2.6, "centre_eV": -2.21, "lower_mark_eV": -5.7, "upper_mark_eV": -0.3}}, "states_at_the_fermi_level_per_eV_per_atom": 0.64, "mean_states_per_eV_per_atom_in_ranges_from_the_fermi_level": {"−1.5 to 0 eV": 0.54, "−0.3 to 0 eV": 0.68, "0 to 0.3 eV": 0.59, "0 to 1.5 eV": 0.43}, "shares_at_the_fermi_level_percent": {"La 5d": 40, "Ga 4p": 35, "Ag 4d": 6, "La 4f": 3, "Ga 4s": 2, "the rest": 14}, "states_at_the_fermi_level_per_eV_per_atom_of_its_element": {"La 5d": 1.27, "La 4f": 0.1, "Ag 4d": 0.09, "Zn 3d": 0.009, "Ga 4s": 0.037, "Ga 4p": 0.75}}, "ground_state": {"method": "r²SCAN", "program": "our DFT code", "energy_above_hull_meV_per_atom": 69, "magnetic_order": "none"}, "notes_on_the_results": {"notes": ["Within 1.5 eV of the Fermi level the density of states, per eV and atom and averaged over about 0.1 eV, is highest (0.73) at −0.25 eV. It stays above half of that from −1.28 to +1.33 eV. Within 1.5 eV of the Fermi level it is lowest (0.34) at +1.40 eV."]}, "run_times": {"this_property": ["Our DFT code, r²SCAN single point with density of states (10 atoms, 256 k-points, 1,575-point k-mesh for the density of states): 30 s on 16 vCPUs (AMD EPYC)."]}}